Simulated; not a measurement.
{"formula": "C30H38N4O6S2", "space_group": "P-1", "property": "relaxed structure and formation energy", "method": {"name": "r²SCAN+rVV10", "program": "dft", "known_error": "On molecular and organic crystals with hydrogen in our tests, none with a Hubbard U, it put 14 formation energies 0.1 eV per atom below their measured enthalpies, and made volumes 5% too small, on average. Its competing phases and elements may have used any of our builds. Put on one zero, their energies agreed within 0.13 meV per atom in nine of ten, but about one magnetic run in fifty ended in another state."}, "notes": ["The hull is built from a list of measured and predicted phases of these elements, in the same method. Most of those were relaxed by a learned potential and then loosely by DFT, which in a few left the potential's cell as it was.", "The formation energy leaves out zero-point energy, which matters with so much hydrogen, and in our tests those of compounds rich in N–H bonds lay 0.06 to 0.19 eV per atom below their measured enthalpies.", "The cohesive energy is relative to free atoms, and not to free molecules.", "An organic compound can lie far above the hull and still keep, since its bonds change only over high barriers.", "The groups are judged by their atoms' distances, and leave out bonds to metals.", "A label such as C1 counts that element's sites, in the structure's order.", "The formation energy is relative to graphite, H₂ molecules, O₂ molecules, N₂ molecules and orthorhombic S₈.", "Our list of phases has no other structure of this formula, so none was compared.", "In a crystal of molecules, the gap in r²SCAN+rVV10 was typically 35 to 45% narrower than by G₀W₀ in our tests."], "values": {"formation_energy_eV_per_atom": -0.23, "energy_above_hull_meV_per_atom": 154, "cohesive_energy_eV_per_atom": 4.76, "band_gap_eV": 3.45, "gap_is_direct": false, "least_direct_gap_eV": 3.51, "density_g_per_cm3": 1.42, "volume_Å3_per_atom": 9.0, "magnetic_order": "none", "covalent_groups_of_non_metals_per_formula_unit": {"C16H24N4": 1, "C7H7O3S": 2}, "dimensions_of_bonding": 0, "is_polar": false, "nearest_neighbours_Å": {"H–N": 1.01, "C–H": 1.08, "C–N": 1.38, "C–C": 1.39, "O–S": 1.46}, "neighbours": {"C1 and C4": "3 C at 1.39 to 1.50 Å", "C2, C5, C7, C11, C12, C13, C14 and C15": "1 H at 1.08 to 1.09 Å and 2 C at 1.39 to 1.40 Å (C–C–C 119 to 121°)", "C3 and C10": "2 H at 1.09 Å (108 to 109° apart), 1 N at 1.48 to 1.50 Å and 1 C at 1.50 to 1.52 Å (N–C–C 109 to 112°)", "C6": "3 H at 1.09 Å and 1 C at 1.50 Å", "C8": "2 C at 1.39 Å (121° apart) and 1 S at 1.77 Å", "C9": "1 N at 1.38 Å and 2 C at 1.40 and 1.41 Å", "H1": "1 N at 1.03 Å, facing 1 O at 1.81 Å (N–H···O 147°)", "H2 and H12": "1 N at 1.01 Å, facing 1 O at 2.01 to 2.20 Å (N–H···O 127 to 173°)", "H3, H4, H5, H6, H7, H8, H9, H11, H13, H14, H15, H16, H17, H18 and H19": "1 C at 1.08 to 1.09 Å", "H10": "1 N at 1.05 Å, facing 1 O at 1.70 Å (N–H···O 163°)", "O1, O2 and O3": "1 S at 1.46 to 1.47 Å", "N1": "2 H at 1.03 and 1.05 Å (106° apart) and 2 C at 1.48 and 1.50 Å (C–N–C 113°)", "N2": "2 H at 1.01 Å (110° apart) and 1 C at 1.38 Å", "S": "3 O (2 at 1.46 and 1 at 1.47 Å) and 1 C at 1.77 Å"}, "lowest_mixture_of_other_formulas": [{"formula": "C", "share_of_atoms": 0.344}, {"formula": "(NH4)2S", "space_group": "Fm-3m", "share_of_atoms": 0.275, "formation_energy_eV_per_atom": -0.377, "structure_is_from": "OQMD"}, {"formula": "H2O", "space_group": "R-3", "share_of_atoms": 0.225, "formation_energy_eV_per_atom": -1.067, "structure_is_from": "the Materials Project"}, {"formula": "CH4", "space_group": "I-43m", "share_of_atoms": 0.156, "formation_energy_eV_per_atom": -0.258, "structure_is_from": "the Materials Project"}], "energy_above_that_mixture_meV_per_atom": 154}, "structure": {"cell": {"a": 5.577, "b": 9.51, "c": 14.239, "alpha": 101.58, "beta": 98.08, "gamma": 98.69}, "sites": [["C", "2i", 0.002, 0.3303, 0.212], ["C", "2i", 0.0217, 0.4491, 0.2897], ["C", "2i", 0.033, 0.5118, 0.9518], ["C", "2i", 0.0497, 0.8265, 0.4537], ["C", "2i", 0.0851, 0.8816, 0.2964], ["C", "2i", 0.1667, 0.8288, 0.5554], ["C", "2i", 0.1886, 0.8843, 0.3913], ["C", "2i", 0.1632, 0.1788, 0.7371], ["C", "2i", 0.1883, 0.2448, 0.2105], ["C", "2i", 0.2093, 0.7037, 0.8712], ["C", "2i", 0.1984, 0.2346, 0.5819], ["C", "2i", 0.2218, 0.4863, 0.3658], ["C", "2i", 0.3056, 0.2376, 0.6767], ["C", "2i", 0.3905, 0.2837, 0.2873], ["C", "2i", 0.407, 0.4031, 0.3634], ["H", "2i", 0.0032, 0.7311, 0.9855], ["H", "2i", 0.0139, 0.0695, 0.1015], ["H", "2i", 0.1622, 0.9318, 0.6051], ["H", "2i", 0.0715, 0.741, 0.5831], ["H", "2i", 0.1226, 0.4861, 0.7099], ["H", "2i", 0.1774, 0.4523, 0.9314], ["H", "2i", 0.1276, 0.5223, 0.1064], ["H", "2i", 0.1964, 0.9241, 0.2482], ["H", "2i", 0.233, 0.5797, 0.4251], ["H", "2i", 0.2827, 0.6978, 0.0186], ["H", "2i", 0.2965, 0.819, 0.8906], ["H", "2i", 0.3076, 0.0672, 0.1413], ["H", "2i", 0.3078, 0.2822, 0.5348], ["H", "2i", 0.36, 0.8187, 0.5586], ["H", "2i", 0.3827, 0.9299, 0.4171], ["H", "2i", 0.3499, 0.639, 0.8545], ["H", "2i", 0.4973, 0.2873, 0.7039], ["H", "2i", 0.4327, 0.5681, 0.5789], ["H", "2i", 0.4659, 0.7816, 0.7145], ["O", "2i", 0.1016, 0.1659, 0.9119], ["O", "2i", 0.4127, 0.0421, 0.8458], ["O", "2i", 0.4851, 0.3085, 0.8919], ["N", "2i", 0.1301, 0.6692, 0.9621], ["N", "2i", 0.1808, 0.1316, 0.1323], ["S", "2i", 0.3012, 0.1726, 0.8556]], "relaxed_in": "r²SCAN+rVV10", "before_relaxation": {"source": "a measured one from the Crystallography Open Database", "space_group": "P-1", "cell": {"a": 5.753, "b": 9.512, "c": 14.493, "alpha": 101.4, "beta": 100.06, "gamma": 97.8}, "sites": [["C", "2i", 0.0045, 0.3185, 0.2018], ["C", "2i", 0.0182, 0.4344, 0.278], ["C", "2i", 0.0193, 0.5189, 0.9536], ["C", "2i", 0.0321, 0.8216, 0.4513], ["C", "2i", 0.0596, 0.8725, 0.2965], ["C", "2i", 0.1465, 0.824, 0.5529], ["C", "2i", 0.1617, 0.8753, 0.3906], ["C", "2i", 0.18, 0.1845, 0.7387], ["C", "2i", 0.1882, 0.2366, 0.2035], ["C", "2i", 0.1967, 0.7159, 0.8835], ["C", "2i", 0.2067, 0.2359, 0.5859], ["C", "2i", 0.2094, 0.473, 0.3547], ["C", "2i", 0.313, 0.24, 0.6792], ["C", "2i", 0.381, 0.2779, 0.2814], ["C", "2i", 0.3914, 0.3946, 0.3552], ["H", "2i", 0.024, 0.733, 0.995], ["H", "2i", 0.043, 0.061, 0.103], ["H", "2i", 0.0908, 0.8955, 0.5963], ["H", "2i", 0.1044, 0.7297, 0.5659], ["H", "2i", 0.1057, 0.5121, 0.7227], ["H", "2i", 0.1282, 0.4608, 0.927], ["H", "2i", 0.1322, 0.5037, 0.0925], ["H", "2i", 0.1522, 0.9089, 0.257], ["H", "2i", 0.215, 0.5513, 0.4055], ["H", "2i", 0.249, 0.7, 0.0198], ["H", "2i", 0.2604, 0.8195, 0.899], ["H", "2i", 0.296, 0.067, 0.133], ["H", "2i", 0.2988, 0.2732, 0.5467], ["H", "2i", 0.3176, 0.8482, 0.5616], ["H", "2i", 0.3234, 0.9148, 0.4137], ["H", "2i", 0.324, 0.6642, 0.8679], ["H", "2i", 0.4744, 0.28, 0.7023], ["H", "2i", 0.4765, 0.5793, 0.5939], ["H", "2i", 0.4943, 0.7749, 0.7166], ["O", "2i", 0.1275, 0.1732, 0.9088], ["O", "2i", 0.4253, 0.0558, 0.8505], ["O", "2i", 0.4816, 0.3162, 0.8931], ["N", "2i", 0.1196, 0.6745, 0.9699], ["N", "2i", 0.184, 0.1235, 0.1268], ["S", "2i", 0.3151, 0.1816, 0.8566]]}}, "measured": ["Measured at 298 K: a = 5.753 Å, b = 9.512 Å, c = 14.493 Å, α = 101.40°, β = 100.06° and γ = 97.80° (Acta Crystallographica E, 2011; COD 2232665). The relaxed volume is 4.5% smaller. In the measured cell, the relaxed fractional coordinates put every atom but H within 0.23 Å of its measured place, and every H within 0.48 Å. A measured place of H is often rough, above all where it was found with X-rays, which hardly see H and put it too near the atom that it is bonded to. One S atom's 3 nearest O in the measured crystal lie at a mean of 1.43 Å, and in the relaxed one the same atoms lie at a mean of 1.47 Å. Either the calculation or the measurement may be at fault, since published coordinates are often much less sure than the cell."], "notes_on_the_results": {"notes": ["DFT reaches this structure both by itself and after a learned potential has taken the relaxation's first steps. No distortion of lower symmetry was looked for, except any that an order of spins or orbitals brings, so the crystal may be unstable against one.", "The strongest bonds, judged by their lengths, form separate C₁₆H₂₄N₄ and C₇H₇O₃S groups, and the shortest contact between those is H–O at 1.70 Å. Between atoms other than H it is O–N at 2.72 Å.", "No moments survive from a start with parallel spins.", "The band gap is indirect, from the zone-boundary point k = (0, 0, 0.5) to the zone-boundary point k = (0.5, −0.5, 0). The least direct gap lies at a point near k = (−0.02, 0.42, 0.31). Here k is in the reciprocal axes of the conventional cell."]}, "run_times": {"relaxation_and_ground_state": ["The learned potential PET-MAD, first guess at the structure, which DFT may not use (80 atoms): 59 s on 4 vCPUs (Intel Xeon).", "r²SCAN+rVV10 single point, 2 runs (80 atoms, 16 k-points, spin-polarised): 15 to 19 s each on 16 vCPUs (AMD EPYC).", "r²SCAN+rVV10 relaxation, 5 runs (80 atoms): from 11 s (16 k-points, 2 steps) to 50 s (16 k-points, 15 steps) on 16 vCPUs (AMD EPYC), summing to 2.3 min.", "r²SCAN+rVV10 single point with band energies, 3 runs (80 atoms, 16 k-points): from 21 s (bands at 52 k-points) to 52 s (bands at 81 k-points) on 16 vCPUs, summing to 99 s.", "Together these used 76 vCPU-minutes."]}}